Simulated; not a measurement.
{"formula": "Mo2Mn4Zn3C3", "space_group": "C2/c", "property": "electric field gradients and quadrupole couplings", "method": {"name": "r²SCAN", "program": "dft", "known_error": "In our tests on 74 crystals, none a known magnet or with a U, 83 quadrupole couplings lay typically 10% from the measured ones, but small ones can be far off, and in four salts with nearly degenerate d orbitals Fe's Mössbauer splittings were mostly 1.6 to 3 times too large."}, "notes": ["The gradients are for atoms at rest. Vzz is the tensor's principal value of largest size. A coupling is the size of eQVzz/h, for the isotope's tabulated quadrupole moment Q (Stone, IAEA, INDC(NDS)-0833, 2021). A site's number counts its element's sites in the structure's order.", "The gradients are those of the magnetic state, whose order, uneven filling of the orbitals or slight distortion can give a site a gradient or an asymmetry that the structure's symmetry forbids. Where it makes a site's atoms differ, the largest is given. An NQR line leaves out the hyperfine field of that order, which would split it.", "The remaining notes are on the crystal's structure and ground state.", "r²SCAN can give a metal moments that are too large, or that the real one lacks, and can choose the wrong order."], "caution": "Some of these results are doubtful; see the notes after them.", "structure": {"cell": {"a": 8.826, "b": 5.082, "c": 13.145, "beta": 102.99}, "sites": [["Mo", "8f", 0.0544, 0.0847, 0.9088], ["Mn", "8f", 0.1113, 0.4166, 0.0851], ["Mn", "8f", 0.222, 0.4157, 0.4149], ["Zn", "4e", 0, 0.5312, 0.25], ["Zn", "8f", 0.1927, 0.1095, 0.2499], ["C", "4c", 0.25, 0.25, 0], ["C", "8f", 0.0847, 0.2539, 0.5]], "relaxed_in": "r²SCAN", "starting_structure": "a calculated one from the Open Quantum Materials Database"}, "values": {"sites": {"Mo": {"Vzz_1e21_V_per_m2": 5.31, "asymmetry": 0.33, "isotope": "95Mo", "quadrupole_coupling_size_MHz": 2.83, "highest_NQR_line_MHz": 0.831}, "Mn1": {"Vzz_1e21_V_per_m2": -1.23, "asymmetry": 0.24, "Vzz_axis": "at 65° to its shortest bond (to C)", "isotope": "55Mn", "quadrupole_coupling_size_MHz": 9.8, "highest_NQR_line_MHz": 2.91}, "Mn2": {"Vzz_1e21_V_per_m2": -1.27, "asymmetry": 0.19, "Vzz_axis": "at 68° to its shortest bond (to C)", "isotope": "55Mn", "quadrupole_coupling_size_MHz": 10.1, "highest_NQR_line_MHz": 3.02}, "Zn1": {"Vzz_1e21_V_per_m2": -4.56, "asymmetry": 0.85, "isotope": "67Zn", "quadrupole_coupling_size_MHz": 13.4, "highest_NQR_line_MHz": 3.64}, "Zn2": {"Vzz_1e21_V_per_m2": -4.69, "asymmetry": 0.84, "isotope": "67Zn", "quadrupole_coupling_size_MHz": 13.8, "highest_NQR_line_MHz": 3.76}, "C1": {"Vzz_1e21_V_per_m2": -1.13, "asymmetry": 0.02}, "C2": {"Vzz_1e21_V_per_m2": 0.52, "asymmetry": 0.55}}}, "ground_state": {"method": "r²SCAN", "program": "dft", "energy_above_hull_meV_per_atom": 54, "magnetic_order": "antiferromagnetic"}, "notes_on_the_results": {"notes": ["By Löwdin's projections, Mn1's d orbitals hold 5.75 electrons, and dxy + dx²−y² − (dxz + dyz)/2 − dz² is −0.03, with z along the axis of Vzz; Mn2's d orbitals hold 5.75 electrons, and dxy + dx²−y² − (dxz + dyz)/2 − dz² is −0.03, with z along the axis of Vzz. These counts move charge from anions to cations, so they compare only between sites with like neighbours, and to about 0.03 electron. A positive imbalance makes Vzz more positive, but uneven p orbitals, which aren't counted, often outweigh it.", "At Mo, Zn1, Zn2, C1 and C2, a coarser mesh of k-points may change the gradient by up to a quarter, or by 0.04 × 10²¹ V/m² where it is small.", "Where the asymmetry is near 1, Vzz's sign and axis say little."]}, "run_times": {"this_property": ["r²SCAN single point with electric field gradients, 2 runs (24 atoms, spin-polarised): 3.8 min (735 k-points) and 3.9 min (300 k-points) on 16 vCPUs.", "r²SCAN single point (24 atoms, 300 k-points, spin-polarised): 4.5 min on 16 vCPUs (Intel Xeon).", "Together these used 3.2 vCPU-hours."]}}